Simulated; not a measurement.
{"material": "monolayer ZrS₂ on TaS₂", "family": "contacts to monolayer semiconductors", "design": {"channel": "ZrS2", "contact": "TaS2", "face": null}, "system": "monolayer ZrS₂ on TaS₂", "channel": "ZrS₂", "contact": "TaS₂", "contact_structure": "2H", "contact_face": "(0001)", "method": "One unstrained sheet on a slab of the contact, relaxed in r²SCAN+rVV10 by our DFT code, with 0.1 eV of Gaussian smearing, from a structure that the learned potential PET-MAD had chosen and relaxed. The free sheet's HSE06 band edges, with spin–orbit shifts from r²SCAN in VASP, are placed by the electrostatic potential at the sheet's innermost atoms. The values are the cells' weighted mean.", "check_against_measurements": {"summary": "Against published spectra of 18 monolayers on clean conductors (such as those of Bruix et al.), hole barriers were 0.20 eV off (root mean square, and 0.64 at worst), and the change from one channel to another 0.13 eV off, while three monolayer transistors' electron barriers (Xing et al. and Liu et al.) were 0.16 to 0.63 eV under the calculated ones. The change from one contact to another is much less sure: in those spectra it was 0.23 eV off, no better than predicting no change (0.20), and in devices, mostly of thicker flakes that were calculated as one sheet, it was 0.34 eV off against 0.42, a gain that rests on one laboratory's series, with only 5 of 14 large calculated changes measured at half their size or more. One more measured contact gave no result, as its relaxation didn't settle. A later comparison, with one spectrum each of MoSSe, WSSe, PtTe₂, phosphorene, arsenene and PbI₂ (such as that of Sakano et al.), was worse: their hole barriers were 0.38 eV off (0.73 for phosphorene), and a change of channel 0.41 eV, against 0.73 for predicting none. Beyond those, only the dichalcogenides of Mo and W, PtSe₂, InSe and GaSe were compared. The other properties, the metallic compounds and most of the other contacts weren't.", "properties": {"electron barrier": {"bar": "missed, with an error of 0.23 eV in a change of contact in spectra, against 0.20 for predicting no change, though it met the bar in devices and, over all the spectra, for a change of channel", "least_change_taken_as_resolved": "0.45 eV"}, "hole barrier": {"bar": "missed, with an error of 0.23 eV in a change of contact in spectra, against 0.20 for predicting no change, though it met the bar in devices and, over all the spectra, for a change of channel", "least_change_taken_as_resolved": "0.45 eV"}}, "failed": {"a barrier's change between two contacts, against spectra": "an error in a change of 0.23 eV, against a bar of 0.40 and 0.20 for predicting no change, though it beat that against devices"}}, "limits": "This is an ideal, clean and static contact to an undoped sheet, unlike a metal that is evaporated straight onto one. The free sheet's edges are moved rigidly, which leaves out the contact's screening of the gap and the mixing of their states. Barriers read from transistors can be far lower. Only pure Fe, Co and Ni have spin, and no charge density wave is looked for, though a contact's free top layer can relax into one. The sheet can shift one thin slab's work function by up to about 0.3 eV.", "definitions": "The electron barrier is the sheet's conduction edge less the Fermi level, and the hole barrier the Fermi level less its valence edge. The spacing is between the two facing planes of atoms. The work of separation parts the two without letting either relax.", "free_sheet": {"structure": "1T", "lattice_A": [3.678, 3.678], "ionisation_energy_eV": 7.059, "electron_affinity_eV": 5.073}, "values": {"electron_barrier_eV": 1.016, "hole_barrier_eV": 0.97, "work_function_of_slab_underside_eV": 6.123, "vacuum_level_change_on_adding_sheet_eV": -0.041, "rigid_work_of_separation_J_per_m2": 0.26, "spacing_between_outer_planes_A": 3.26}, "cells": [{"contact_thickness": "2 layers", "contact_strains": [-0.0023, -0.0023], "area_A2": 152.31, "weight": 1, "values": {"electron_barrier_eV": 1.016, "hole_barrier_eV": 0.97, "work_function_of_slab_underside_eV": 6.123, "vacuum_level_change_on_adding_sheet_eV": -0.041, "rigid_work_of_separation_J_per_m2": 0.26, "spacing_between_outer_planes_A": 3.26}, "largest_force_eV_per_A": 0.031, "structure_from_learned_potential": {"cell_A": [[-3.678, 12.741, 0.0], [-9.195, -9.556, 0.0], [0.0, 0.0, 29.551]], "symbols": ["Zr", "S", "S", "Zr", "S", "S", "Zr", "S", "S", "Zr", "S", "S", "Zr", "S", "S", "Zr", "S", "S", "Zr", "S", "S", "Zr", "S", "S", "Zr", "S", "S", "Zr", "S", "S", "Zr", "S", "S", "Zr", "S", "S", "Zr", "S", "S", "S", "S", "S", "S", "S", "S", "S", "S", "S", "S", "S", "S", "S", "S", "S", "S", "Ta", "Ta", "Ta", "Ta", "Ta", "Ta", "Ta", "Ta", "Ta", "Ta", "Ta", "Ta", "Ta", "Ta", "Ta", "Ta", "S", "S", "S", "S", "S", "S", "S", "S", "S", "S", "S", "S", "S", "S", "S", "S", "S", "S", "S", "S", "S", "S", "S", "S", "S", "S", "S", "S", "S", "S", "S", "S", "Ta", "Ta", "Ta", "Ta", "Ta", "Ta", "Ta", "Ta", "Ta", "Ta", "Ta", "Ta", "Ta", "Ta", "Ta", "Ta", "S", "S", "S", "S", "S", "S", "S", "S", "S", "S", "S", "S", "S", "S", "S", "S"], "positions_A": [[-12.394, -6.616, 21.12], [-12.393, -4.485, 22.545], [-10.563, -5.547, 19.669], [-14.23, -3.433, 21.102], [-14.227, -1.308, 22.54], [-12.389, -2.366, 19.661], [-16.062, -0.249, 21.104], [-16.062, 1.875, 22.55], [-14.217, 0.824, 19.67], [-10.553, -3.43, 21.107], [-10.55, -1.305, 22.543], [-8.712, -2.369, 19.66], [-12.387, -0.246, 21.107], [-12.382, 1.883, 22.543], [-10.547, 0.815, 19.66], [-14.225, 2.941, 21.117], [-14.222, 5.073, 22.547], [-12.392, 4.01, 19.665], [-8.713, -0.25, 21.108], [-8.717, 1.883, 22.539], [-6.869, 0.804, 19.673], [-10.551, 2.94, 21.098], [-10.546, 5.072, 22.526], [-8.711, 3.994, 19.649], [-12.392, 6.13, 21.098], [-12.386, 8.253, 22.537], [-10.553, 7.194, 19.647], [-5.033, -0.252, 21.122], [-5.04, 1.881, 22.551], [-3.194, 0.817, 19.688], [-6.877, 2.934, 21.105], [-6.881, 5.069, 22.53], [-5.038, 3.995, 19.671], [-8.712, 6.123, 21.082], [-8.71, 8.244, 22.529], [-6.863, 7.19, 19.65], [-10.549, 9.308, 21.099], [-10.553, 11.43, 22.545], [-8.7, 10.373, 19.669], [-2.762, 9.571, 16.397], [-5.051, 7.182, 16.405], [-1.828, 6.378, 16.397], [-7.341, 4.793, 16.406], [-4.114, 3.989, 16.377], [-0.913, 3.184, 16.377], [-9.649, 2.405, 16.403], [-6.417, 1.618, 16.376], [-3.212, 0.812, 16.349], [-0.01, 0.004, 16.377], [-8.726, -0.772, 16.397], [-5.514, -1.558, 16.378], [-2.309, -2.366, 16.378], [-7.81, -3.967, 16.405], [-4.597, -4.755, 16.408], [-6.895, -7.16, 16.408], [-3.213, 7.706, 14.846], [-5.508, 5.322, 14.843], [-2.284, 4.525, 14.825], [-7.812, 2.938, 14.841], [-4.591, 2.142, 14.805], [-1.368, 1.335, 14.805], [-10.113, 0.545, 14.845], [-6.898, -0.246, 14.825], [-3.679, -1.052, 14.807], [-4.138, 10.886, 14.826], [-9.187, -2.641, 14.846], [-5.975, -3.436, 14.844], [-6.436, 8.502, 14.844], [-8.266, -5.83, 14.843], [-8.731, 6.117, 14.858], [-11.031, 3.725, 14.843], [-2.753, 9.561, 13.28], [-5.053, 7.179, 13.285], [-1.83, 6.391, 13.279], [-7.355, 4.798, 13.288], [-4.133, 4.007, 13.264], [-0.905, 3.203, 13.264], [-9.654, 2.401, 13.284], [-6.444, 1.613, 13.263], [-3.215, 0.808, 13.245], [0.012, 0.003, 13.265], [-8.742, -0.783, 13.279], [-5.526, -1.585, 13.265], [-2.298, -2.389, 13.265], [-7.813, -3.968, 13.286], [-4.599, -4.77, 13.289], [-6.888, -7.155, 13.289], [-10.575, -1.327, 10.115], [-3.678, 5.84, 10.115], [-9.655, -4.513, 10.115], [-5.977, 3.451, 10.115], [-2.759, 2.654, 10.115], [-8.736, -7.698, 10.115], [-8.276, 1.062, 10.115], [-5.057, 0.265, 10.115], [-1.839, -0.531, 10.115], [-11.494, 1.858, 10.115], [-7.356, -2.124, 10.115], [-4.138, -2.92, 10.115], [-4.598, 9.025, 10.115], [-6.437, -5.309, 10.115], [-6.896, 6.636, 10.115], [-9.195, 4.247, 10.115], [-3.218, 7.698, 8.564], [-5.517, 5.309, 8.564], [-2.299, 4.513, 8.564], [-7.816, 2.92, 8.564], [-4.598, 2.124, 8.564], [-1.379, 1.327, 8.564], [-10.115, 0.531, 8.564], [-6.896, -0.265, 8.564], [-3.678, -1.062, 8.564], [-4.138, 10.883, 8.564], [-9.195, -2.654, 8.564], [-5.977, -3.451, 8.564], [-6.437, 8.494, 8.564], [-8.276, -5.84, 8.564], [-8.736, 6.105, 8.564], [-11.034, 3.716, 8.564], [-10.575, -1.327, 7.0], [-3.678, 5.84, 7.0], [-9.655, -4.513, 7.0], [-5.977, 3.451, 7.0], [-2.759, 2.654, 7.0], [-8.736, -7.698, 7.0], [-8.276, 1.062, 7.0], [-5.057, 0.265, 7.0], [-1.839, -0.531, 7.0], [-11.494, 1.858, 7.0], [-7.356, -2.124, 7.0], [-4.138, -2.92, 7.0], [-4.598, 9.025, 7.0], [-6.437, -5.309, 7.0], [-6.896, 6.636, 7.0], [-9.195, 4.247, 7.0]]}, "structure_after_dft": {"cell_A": [[-3.678, 12.741, 0.0], [-9.195, -9.556, 0.0], [0.0, 0.0, 29.551]], "symbols": ["Zr", "S", "S", "Zr", "S", "S", "Zr", "S", "S", "Zr", "S", "S", "Zr", "S", "S", "Zr", "S", "S", "Zr", "S", "S", "Zr", "S", "S", "Zr", "S", "S", "Zr", "S", "S", "Zr", "S", "S", "Zr", "S", "S", "Zr", "S", "S", "S", "S", "S", "S", "S", "S", "S", "S", "S", "S", "S", "S", "S", "S", "S", "S", "Ta", "Ta", "Ta", "Ta", "Ta", "Ta", "Ta", "Ta", "Ta", "Ta", "Ta", "Ta", "Ta", "Ta", "Ta", "Ta", "S", "S", "S", "S", "S", "S", "S", "S", "S", "S", "S", "S", "S", "S", "S", "S", "S", "S", "S", "S", "S", "S", "S", "S", "S", "S", "S", "S", "S", "S", "S", "S", "Ta", "Ta", "Ta", "Ta", "Ta", "Ta", "Ta", "Ta", "Ta", "Ta", "Ta", "Ta", "Ta", "Ta", "Ta", "Ta", "S", "S", "S", "S", "S", "S", "S", "S", "S", "S", "S", "S", "S", "S", "S", "S"], "positions_A": [[-12.392, -6.614, 21.059], [-12.394, -4.481, 22.476], [-10.566, -5.552, 19.601], [-14.23, -3.433, 21.022], [-14.227, -1.313, 22.468], [-12.391, -2.367, 19.583], [-16.064, -0.25, 21.03], [-16.064, 1.867, 22.484], [-14.22, 0.826, 19.6], [-10.55, -3.428, 21.026], [-10.55, -1.308, 22.471], [-8.713, -2.372, 19.584], [-12.388, -0.249, 21.029], [-12.378, 1.877, 22.474], [-10.548, 0.814, 19.583], [-14.226, 2.94, 21.053], [-14.219, 5.071, 22.484], [-12.397, 4.009, 19.593], [-8.713, -0.245, 21.028], [-8.719, 1.879, 22.467], [-6.867, 0.803, 19.6], [-10.554, 2.942, 21.019], [-10.544, 5.068, 22.457], [-8.713, 3.994, 19.572], [-12.388, 6.13, 21.027], [-12.386, 8.252, 22.466], [-10.556, 7.192, 19.572], [-5.035, -0.248, 21.056], [-5.046, 1.88, 22.486], [-3.195, 0.818, 19.626], [-6.879, 2.938, 21.03], [-6.882, 5.067, 22.459], [-5.037, 3.992, 19.6], [-8.711, 6.125, 21.003], [-8.711, 8.238, 22.459], [-6.867, 7.189, 19.573], [-10.548, 9.31, 21.022], [-10.558, 11.424, 22.476], [-8.701, 10.374, 19.598], [-2.75, 9.559, 16.357], [-5.055, 7.153, 16.361], [-1.832, 6.362, 16.297], [-7.325, 4.783, 16.364], [-4.131, 3.989, 16.334], [-0.906, 3.177, 16.327], [-9.657, 2.372, 16.362], [-6.419, 1.605, 16.275], [-3.224, 0.784, 16.299], [-0.015, -0.009, 16.275], [-8.744, -0.775, 16.362], [-5.507, -1.563, 16.328], [-2.326, -2.368, 16.332], [-7.828, -3.994, 16.356], [-4.605, -4.766, 16.311], [-6.914, -7.165, 16.365], [-3.259, 7.738, 14.784], [-5.508, 5.311, 14.783], [-2.312, 4.462, 14.762], [-7.867, 2.97, 14.785], [-4.541, 2.158, 14.746], [-1.414, 1.368, 14.747], [-10.116, 0.53, 14.787], [-6.932, -0.307, 14.768], [-3.682, -1.065, 14.748], [-4.15, 10.809, 14.771], [-9.141, -2.619, 14.785], [-6.024, -3.406, 14.789], [-6.376, 8.502, 14.789], [-8.267, -5.843, 14.784], [-8.747, 6.04, 14.806], [-10.968, 3.728, 14.786], [-2.738, 9.554, 13.213], [-5.059, 7.155, 13.217], [-1.832, 6.378, 13.264], [-7.341, 4.79, 13.225], [-4.146, 4.009, 13.192], [-0.891, 3.199, 13.2], [-9.658, 2.372, 13.218], [-6.443, 1.602, 13.252], [-3.224, 0.782, 13.183], [0.009, -0.009, 13.256], [-8.756, -0.781, 13.206], [-5.518, -1.587, 13.205], [-2.312, -2.39, 13.204], [-7.824, -3.993, 13.224], [-4.603, -4.779, 13.286], [-6.899, -7.157, 13.226], [-10.575, -1.327, 10.238], [-3.678, 5.84, 10.238], [-9.655, -4.513, 10.238], [-5.977, 3.451, 10.238], [-2.759, 2.654, 10.238], [-8.736, -7.698, 10.238], [-8.276, 1.062, 10.238], [-5.057, 0.265, 10.238], [-1.839, -0.531, 10.238], [-11.494, 1.858, 10.238], [-7.356, -2.124, 10.238], [-4.138, -2.92, 10.238], [-4.598, 9.025, 10.238], [-6.437, -5.309, 10.238], [-6.896, 6.636, 10.238], [-9.195, 4.247, 10.238], [-3.218, 7.698, 8.686], [-5.517, 5.309, 8.686], [-2.299, 4.513, 8.686], [-7.816, 2.92, 8.686], [-4.598, 2.124, 8.686], [-1.379, 1.327, 8.686], [-10.115, 0.531, 8.686], [-6.896, -0.265, 8.686], [-3.678, -1.062, 8.686], [-4.138, 10.883, 8.686], [-9.195, -2.654, 8.686], [-5.977, -3.451, 8.686], [-6.437, 8.494, 8.686], [-8.276, -5.84, 8.686], [-8.736, 6.105, 8.686], [-11.034, 3.716, 8.686], [-10.575, -1.327, 7.126], [-3.678, 5.84, 7.126], [-9.655, -4.513, 7.126], [-5.977, 3.451, 7.126], [-2.759, 2.654, 7.126], [-8.736, -7.698, 7.126], [-8.276, 1.062, 7.126], [-5.057, 0.265, 7.126], [-1.839, -0.531, 7.126], [-11.494, 1.858, 7.126], [-7.356, -2.124, 7.126], [-4.138, -2.92, 7.126], [-4.598, 9.025, 7.126], [-6.437, -5.309, 7.126], [-6.896, 6.636, 7.126], [-9.195, 4.247, 7.126]]}}], "notes_on_the_results": {"notes": ["the contact's top layer has distorted, by up to 0.08 Å, as in a charge density wave that fits this cell or by the sheet's pull, while the slab's bottom was held flat, so the barriers and the step in the vacuum level include any change that this makes in the contact"]}, "run_times": ["starting structure from the learned potential PET-MAD (135 atoms): 46 s on 16 vCPUs (AMD EPYC).", "r²SCAN+rVV10 relaxation in our DFT code (135 atoms): 1,896 s on 60 vCPUs (AMD EPYC).", "r²SCAN+rVV10 single point in our DFT code (135 atoms): 151 s on 60 vCPUs (AMD EPYC).", "r²SCAN+rVV10 single points on the whole and its two parts in our DFT code (135 atoms): 137 s on 60 vCPUs (AMD EPYC)."]}